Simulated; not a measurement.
{"formula": "C2H6ClCuSe", "space_group": "P2_1/c", "property": "one free layer's structure and bands, and the energy to peel it off the crystal", "method": {"name": "r²SCAN+rVV10, with HSE06 for the gap that is marked so", "program": "dft", "known_error": "In our tests its exfoliation energies lay within the wide scatter of measurements for three crystals and 35% under the one measurement for a fourth, the gaps of 11 monolayers were on average a fifth narrower than tunnelling spectra give on a substrate (which itself narrows them), and the ionisation energies of three dichalcogenides were within 0.15 eV of the usual values on a substrate, so that with the narrow gaps their affinities came out 0.4 to 0.6 eV too large, while wide-gap BN's ionisation energy was 1.5 eV too small. Those tests were all without HSE06."}, "notes": ["The layer's values leave out spin–orbit coupling.", "The shortest contact between the crystal's layers is H–H.", "The layer was relaxed with about 14 Å of vacuum between its images, keeping its symmetry, and wasn't tested for distortions or unstable vibrations. Its cell is converged to about 0.3% by its stress, with any steps made between relaxations in fixed cells.", "The space group and the ground state are the bulk crystal's, as are the sizes of the errors in the later notes, though their warnings about the method hold for the layer too.", "The remaining notes are on the crystal's structure and ground state.", "r²SCAN binds monovalent Cu in halides too weakly against divalent Cu and the metal, by 0.3 to 0.5 eV for each Cu atom in our tests against measurement. So it makes the real CuCl, CuBr and CuI unstable, and halides with less Cu too stable.", "r²SCAN+rVV10 puts Cu's and Ag's filled d levels too high, so such a compound's gap is typically 0.6 to 1.1 eV too narrow, and can close."], "caution": "Some of these results are doubtful; see the notes after them.", "structure": {"free_layer": {"layer_group_in_its_standard_setting": "p2_1/b11", "cell": {"a": 6.539, "b": 10.941, "gamma": 90.0}, "columns": ["element", "x", "y", "height_Å"], "atoms": [["Cu", 0.057, 0.1201, -0.003], ["Cu", 0.443, 0.6201, -0.003], ["Cu", 0.557, 0.3799, 0.003], ["Cu", 0.943, 0.8799, 0.003], ["C", 0.101, 0.6912, -2.7], ["C", 0.399, 0.1912, -2.7], ["C", 0.1182, 0.3748, -1.728], ["C", 0.3818, 0.8748, -1.728], ["C", 0.6182, 0.1252, 1.728], ["C", 0.8818, 0.6252, 1.728], ["C", 0.601, 0.8088, 2.7], ["C", 0.899, 0.3088, 2.7], ["H", 0.229, 0.6512, -3.239], ["H", 0.271, 0.1512, -3.239], ["H", 0.0369, 0.7696, -3.224], ["H", 0.4631, 0.2696, -3.224], ["H", 0.5176, 0.1241, -2.494], ["H", 0.9824, 0.6241, -2.494], ["H", 0.2112, 0.4336, -2.361], ["H", 0.2888, 0.9336, -2.361], ["H", 0.5047, 0.8302, -2.275], ["H", 0.9953, 0.3302, -2.275], ["H", 0.0564, 0.4264, -0.891], ["H", 0.4436, 0.9264, -0.891], ["H", 0.5564, 0.0736, 0.891], ["H", 0.9436, 0.5736, 0.891], ["H", 0.0047, 0.6698, 2.275], ["H", 0.4953, 0.1698, 2.275], ["H", 0.7112, 0.0664, 2.361], ["H", 0.7888, 0.5664, 2.361], ["H", 0.0176, 0.3759, 2.494], ["H", 0.4824, 0.8759, 2.494], ["H", 0.5369, 0.7304, 3.224], ["H", 0.9631, 0.2304, 3.224], ["H", 0.729, 0.8488, 3.239], ["H", 0.771, 0.3488, 3.239], ["Se", 0.2008, 0.7509, -0.979], ["Se", 0.2992, 0.2509, -0.979], ["Se", 0.7008, 0.7491, 0.979], ["Se", 0.7992, 0.2491, 0.979], ["Cl", 0.6327, 0.5187, -1.662], ["Cl", 0.8673, 0.0187, -1.662], ["Cl", 0.1327, 0.9813, 1.662], ["Cl", 0.3673, 0.4813, 1.662]], "relaxed_in": "r²SCAN+rVV10"}, "bulk_crystal": {"cell": {"a": 7.011, "b": 6.712, "c": 10.865, "beta": 93.98}, "sites": [["Cu", "4e", -0.0041, 0.053, 0.1214], ["C", "4e", 0.2291, 0.1191, 0.3947], ["C", "4e", 0.382, 0.125, 0.7065], ["H", "4e", 0.109, 0.0967, 0.4514], ["H", "4e", 0.2769, 0.5221, 0.859], ["H", "4e", 0.3553, 0.5038, 0.1469], ["H", "4e", 0.3436, 0.1999, 0.4458], ["H", "4e", 0.4457, 0.2467, 0.6572], ["H", "4e", 0.4695, 0.0847, 0.7895], ["Se", "4e", 0.1338, 0.2096, 0.7589], ["Cl", "4e", 0.2381, 0.6314, 0.5299]], "relaxed_in": "r²SCAN+rVV10", "starting_structure": "a calculated one from the Materials Project"}}, "values": {"exfoliation_energy_meV_per_Å2": 12.7, "exfoliation_energy_meV_per_atom": 21, "layer_band_gap_eV": 2.92, "layer_gap_is_direct": true, "layer_valence_top_at": "Γ", "layer_conduction_bottom_at": "Γ", "layer_band_gap_hse06_eV": 4.1, "layer_ionisation_energy_eV": 4.25, "layer_electron_affinity_eV": 1.33, "layer_magnetic_order": "none", "layer_thickness_between_outermost_nuclei_Å": 6.48, "layer_strain_when_freed_percent": {"least": -2.6, "greatest": 0.7}, "layer_spacing_in_the_crystal_Å": 6.99, "shortest_contact_between_layers_Å": 2.41}, "ground_state": {"method": "r²SCAN+rVV10", "program": "dft", "energy_above_hull_meV_per_atom": 66, "magnetic_order": "none"}, "notes_on_the_results": {"notes": ["Where the edges lie is less sure than the gap, since other valleys may come close.", "In HSE06, by the DFT code, at the same positions and without spin–orbit coupling, the layer's gap is 4.10 eV, direct or nearly so. The crystal's gap in HSE06 is 4.10 eV.", "The lowest empty level lies so near the vacuum's that it may be a diffuse state, which spreads out from the layer's faces. Its depth, and so the gap and the affinity, can depend much on the functional."]}, "run_times": {"this_property": ["r²SCAN+rVV10 single point, 13 runs (44 atoms): from 11 s (48 k-points) to 15 s (12 k-points, cell with vacuum) on 16 vCPUs (AMD EPYC), summing to 2.8 min.", "r²SCAN+rVV10 relaxation in a fixed cell, 8 runs (44 atoms): from 30 s (12 k-points, cell with vacuum, 7 steps) to 43 s (12 k-points, cell with vacuum, 10 steps) on 16 vCPUs (AMD EPYC), summing to 4.4 min.", "r²SCAN+rVV10 single point with band energies, 2 runs (44 atoms, 12 k-points, cell with vacuum): 29 s (bands at 24 k-points) and 38 s (bands at 37 k-points) on 16 vCPUs (AMD EPYC).", "HSE06 single point with band energies, 2 runs (44 atoms): 31 s (24 k-points, bands at 2 k-points) and 39 s (4 k-points, bands at 1 k-point, cell with vacuum) on 32 vCPUs (AMD EPYC).", "Together these used 2.8 vCPU-hours."]}}